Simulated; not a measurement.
{"formula": "Cs2TlCrBr6", "space_group": "Fm-3m", "property": "relaxed structure and formation energy", "method": {"name": "r²SCAN+U+rVV10 (U = 1 eV on Cr)", "program": "our DFT code", "known_error": "On oxides and halides with a U in our tests, it missed measured formation enthalpies by 0.03 eV per atom and volumes by 2% on average. Its competing phases and elements may have used any of our builds. Put on one zero, their energies agreed within 0.13 meV per atom in nine of ten, but about one magnetic run in fifty ended in another state."}, "notes": ["A learned potential took the relaxation's first steps, and DFT finished it. No distortion of lower symmetry was looked for, except any that an order of spins or orbitals brings, so the crystal may be unstable against one.", "The values with spin–orbit coupling rest on a further run, with no atom moved and the spins started along c. All the others leave it out. In our tests on six compounds, our DFT code and VASP differed by 0.01 eV per atom on average in the coupling's effect on the formation energy.", "The hull is built from a list of measured and predicted phases of these elements, in the same method. Most of those were relaxed by a learned potential and then loosely by DFT, which in a few left the potential's cell as it was.", "The energies of the metals with a U, and of O₂, F₂ and Cl₂, each have a shift that is fitted to measured formation enthalpies.", "The formation energy is relative to bcc Cs, hcp Tl, Cr's fitted energy and solid Br₂.", "Our list of phases has no other structure of this formula, so none was compared.", "Its gap is called direct or indirect in the zone of the magnetic cell, which is twice as large as the crystal's primitive cell and folds its bands.", "In our tests on five chlorides and bromides, the gap in r²SCAN with a U was up to 1.5 eV too narrow.", "With spin–orbit coupling a gap in r²SCAN+U+rVV10 is usually too narrow, so it needn't be nearer the real one than the gap without.", "r²SCAN+U+rVV10 can choose the wrong magnetic order, or give one to a crystal that really has none."], "values": {"formation_energy_eV_per_atom": -1.438, "energy_above_hull_meV_per_atom": 21, "band_gap_eV": 1.94, "gap_is_direct": true, "least_direct_gap_eV": 1.94, "density_g_per_cm3": 4.76, "volume_Å3_per_atom": 34.92, "magnetic_order": "antiferromagnetic", "kind_of_order_is_decided_in_this_method": true, "net_moment_μB_per_formula_unit": 0.0, "formation_energy_with_spin_orbit_eV_per_atom": -1.42, "band_gap_with_spin_orbit_eV": 1.81, "dimensions_of_bonding": 3, "is_polar": false, "nearest_neighbours_Å": {"Cr–Br": 2.52, "Tl–Br": 3.07, "Cs–Br": 3.96}, "neighbours": {"Cs": "12 Br at 3.96 Å [CsBr₁₂ cuboctahedron]", "Tl": "6 Br at 3.07 Å [TlBr₆ octahedron]", "Cr": "6 Br at 2.52 Å [CrBr₆ octahedron]", "Br": "1 Cr at 2.52 Å, 1 Tl at 3.07 Å (Cr–Br–Tl 180°) and 4 Cs at 3.96 Å"}, "lowest_mixture_of_other_formulas": [{"formula": "Cs3Cr2Br9", "space_group": "P6_3/mmc", "share_of_atoms": 0.7, "formation_energy_eV_per_atom": -1.518, "structure_is_from": "the Materials Project"}, {"formula": "TlBr", "space_group": "Pm-3m", "share_of_atoms": 0.2, "formation_energy_eV_per_atom": -0.954, "structure_is_from": "the Materials Project"}, {"formula": "CsBr", "space_group": "Pm-3m", "share_of_atoms": 0.1, "formation_energy_eV_per_atom": -2.06, "structure_is_from": "the Materials Project"}], "energy_above_that_mixture_meV_per_atom": 21}, "structure": {"cell": {"a": 11.178}, "sites": [["Cs", "8c", 0.25, 0.25, 0.25], ["Tl", "4a", 0, 0, 0], ["Cr", "4b", 0.5, 0.5, 0.5], ["Br", "24e", 0.2747, 0, 0]], "relaxed_in": "r²SCAN+U+rVV10 (U = 1 eV on Cr)", "before_relaxation": {"source": "a calculated one from the Alexandria database", "space_group": "Fm-3m", "cell": {"a": 11.422}, "sites": [["Cs", "8c", 0.25, 0.25, 0.25], ["Tl", "4a", 0, 0, 0], ["Cr", "4b", 0.5, 0.5, 0.5], ["Br", "24e", 0.2777, 0, 0]]}}, "notes_on_the_results": {"notes": ["Through its 6 Br, Tl shares corners with 6 Cr. Through its 6 Br, Cr shares corners with 6 Tl. That count leaves out Cs.", "Occupations of the d shells' natural orbitals, out of 1 for each spin, with U = 1 eV on Cr: Cr, majority 0.99 × 3, 0.44 × 2 and minority 0.25 × 2, 0.07 × 3."]}, "run_times": {"relaxation_and_ground_state": ["The learned potential PET-OMat, first guess at the structure, which DFT may not use (10 atoms): 7 s on 4 vCPUs (AMD EPYC).", "Our DFT code, r²SCAN+U+rVV10 single point, 7 runs (spin-polarised): from 12 s (10 atoms, 16 k-points, light settings) to 27 s (10 atoms, 128 k-points) on 4 vCPUs (Intel Xeon), summing to 2.4 min.", "Our DFT code, r²SCAN+U+rVV10 single point (20 atoms, 64 k-points, spin-polarised): 8 s on 16 vCPUs (AMD EPYC).", "Our DFT code, r²SCAN+U+rVV10 relaxation (10 atoms, 3×3×3 k-mesh, spin-polarised, 5 steps): 26 s on 4 vCPUs (Intel Xeon).", "Our DFT code, r²SCAN+U+rVV10 single point (10 atoms, 16 k-points, light settings): 15 s on 4 vCPUs (Intel Xeon).", "Our DFT code, r²SCAN+U+rVV10 single point (20 atoms, 64 k-points, spin-polarised): 1.8 min on 16 vCPUs (Intel Xeon).", "Our DFT code, r²SCAN+U+rVV10 single point with band energies, 3 runs (20 atoms, spin-polarised): from 11 s (64 k-points, bands at 19 k-points) to 32 s (64 k-points, bands at 27 k-points) on 16 vCPUs, summing to 63 s.", "Our DFT code, r²SCAN+U+rVV10+SOC single point with band energies, 2 runs (20 atoms, 16 k-points): 31 s (bands at 8 k-points) and 91 s (with a search for the band edges over many further k-points) on 16 vCPUs (Intel Xeon).", "Together these used 94 vCPU-minutes."]}}